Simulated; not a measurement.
{"formula": "NiTiTeO6", "space_group": "P-31c", "property": "orbital make-up of the electronic states", "method": {"name": "r²SCAN+U (U = 2.4 eV on Ni and 1.4 eV on Ti), with Löwdin's projections of the states", "program": "our DFT code", "known_error": "In our tests on eleven compounds of Cr to Ni, VASP's U, which acts on other orbitals than our DFT code's, gave the d states 1 to 9 points more of the valence edge, in one made the lowest empty state another band's, and moved the d states' centre up by up to 0.4 eV and the anion's p down by up to 0.6 in the five where those were compared, while another choice of orbitals often changes a share by 10 to 60% of itself."}, "notes": ["Our DFT code projects the states on free atoms' orbitals, made orthogonal by Löwdin's method, and our own script averages over energy, so counts and shares are approximate.", "A shell's centre is the mean energy of the middle 80% of its filled states, over all its element's atoms, and its marks are the means around their 10% and 90% points. Its count includes its share of the bonds, so a formally empty shell has one too.", "What a shell has below the lowest energy that is counted, as in the 2s bands of N, O and F, is left out, so its count can be short.", "Energies are from the valence-band top, and states are counted down to −12 eV, or −17 for Te 5s. A shell may have gaps between its marks, so its centre is a mean and needn't be a level. Weight in a distant band can pull a mark far out, and the centre too.", "The U lowers the filled states of the shell that it acts on and raises the empty ones, so these figures depend on its size.", "The shares of the highest filled and the lowest empty state are means over any states that are degenerate with them. Those within 0.3 eV can differ, since a flatter band nearby can outweigh that state.", "The rest of the states lies in shells that aren't named, such as most elements' outer s, or in no orbital, as between the atoms. Most metals' empty p shells aren't projected on, so their neighbours' counts and shares take in part of that weight.", "These states are calculated without spin–orbit coupling, which would split Te 5p.", "The remaining notes are on the crystal's structure and ground state.", "In our tests on oxides of divalent Mn or Ni, the gap in r²SCAN with a U was mostly too narrow, by up to 1.8 eV.", "r²SCAN+U can choose the wrong magnetic order, or give one to a crystal that really has none."], "structure": {"cell": {"a": 5.072, "c": 8.847}, "sites": [["Ni", "2b", 0, 0, 0], ["Ti", "2c", "1/3", "2/3", 0.25], ["Te", "2d", "2/3", "1/3", 0.25], ["O", "12i", 0.0059, 0.3554, 0.6324]], "relaxed_in": "r²SCAN+U (U = 2.4 eV on Ni and 1.4 eV on Ti)", "starting_structure": "a calculated one from the Alexandria database"}, "values": {"filled_shells": {"Ni 3d": {"electrons_per_atom": 8.2, "centre_eV": -2.52, "lower_mark_eV": -4.8, "upper_mark_eV": -1.0}, "Ti 3d": {"electrons_per_atom": 1.8, "centre_eV": -3.21, "lower_mark_eV": -5.8, "upper_mark_eV": -1.1}, "Te 5s": {"electrons_per_atom": 0.7, "centre_eV": -9.4, "lower_mark_eV": -9.6, "upper_mark_eV": -7.6}, "Te 5p": {"electrons_per_atom": 1.2, "centre_eV": -5.53, "lower_mark_eV": -6.2, "upper_mark_eV": -3.4}, "O 2p": {"electrons_per_atom": 5.0, "centre_eV": -2.61, "lower_mark_eV": -5.7, "upper_mark_eV": -0.6}}, "shares_within_0.3_eV_of_the_valence_band_top_percent": {"O 2p": 88, "Ni 3d": 9, "Ti 3d": 1, "the rest": 1}, "shares_within_0.3_eV_of_the_conduction_band_bottom_percent": {"Ti 3d": 60, "O 2p": 17, "Te 5s": 14, "Ni 3d": 2, "the rest": 8}, "shares_of_the_highest_filled_state_percent": {"O 2p": 86, "Ni 3d": 12, "Ti 3d": 1, "the rest": 1}, "shares_of_the_lowest_empty_state_percent": {"Ti 3d": 65, "Te 5s": 14, "O 2p": 12, "the rest": 8}}, "ground_state": {"method": "r²SCAN+U", "program": "our DFT code", "energy_above_hull_meV_per_atom": 56, "magnetic_order": "antiferromagnetic"}, "run_times": {"this_property": ["Our DFT code, r²SCAN+U single point with density of states (18 atoms, 108 k-points, 1,183-point k-mesh for the density of states, spin-polarised): 56 s on 16 vCPUs (AMD EPYC)."]}}